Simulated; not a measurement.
{"formula": "Mn2FeSnO6", "space_group": "P1", "property": "effective masses", "method": {"name": "r²SCAN+U without spin–orbit coupling or phonons, as the bare bands' conductivity masses, averaged over each edge's carriers at 300 K", "program": "The DFT code and BoltzTraP2 26.3.1"}, "notes": ["A carrier's mass is the harmonic mean over directions.", "The distance to the next band is the least at one k-point, among the states within 0.1 eV of the edge.", "A density-of-states mass is that of one band with both spins which would hold as many carriers.", "The moments are held in their order, which a real crystal may have lost at 300 K. Another order, even of nearly the same energy, can halve or double a heavy mass.", "These masses can depend strongly on the U, and with the same U two codes differed by a quarter in one of our tests. Real carriers in such a crystal may hop as small polarons, which are left out.", "Coordinates of k are in the reciprocal axes of the conventional cell.", "The remaining notes are on the crystal's structure and ground state.", "In our tests on oxides, the gap in r²SCAN with a U missed measured ones by 0.5 eV on average, and was about as often too wide as too narrow.", "r²SCAN+U can choose the wrong magnetic order, or give one to a crystal that really has none."], "caution": "Some of these results are doubtful; see the notes after them.", "structure": {"cell": {"a": 5.2, "b": 5.17, "c": 5.504, "alpha": 89.78, "beta": 117.76, "gamma": 118.32}, "sites": [["Mn", "1a", 0, 0, 0], ["Mn", "1a", -0.017, 0.4958, 0.4709], ["Fe", "1a", 0.5619, 0.7878, 0.3562], ["Sn", "1a", 0.569, 0.2875, 0.8526], ["O", "1a", 0.0875, 0.41, 0.1849], ["O", "1a", 0.0888, 0.2127, 0.6635], ["O", "1a", 0.4743, 0.0664, 0.1502], ["O", "1a", 0.4886, 0.9038, 0.6608], ["O", "1a", 0.7816, 0.5822, 0.6595], ["O", "1a", 0.7654, 0.6746, 0.1784]], "relaxed_in": "r²SCAN+U (U = 1.7 eV on Mn and 2.5 eV on Fe)", "starting_structure": "a calculated one from the Alexandria database"}, "values": {"electron_mass_mₑ": 3.8, "electron_masses_by_direction_mₑ": {"at 20° from c": 1.7, "at 4° from [1−11]": 6.9, "at 25° from the normal to the ac plane": 15}, "electron_density_of_states_mass_mₑ": 3.2, "effective_density_of_conduction_states_at_300_K_per_cm3": 1.4e+20, "conduction_bottom_at": "zone-boundary point k = (0.5, 0, −0.5)", "distance_to_the_next_conduction_band_of_its_spin_eV": 0.68, "distance_to_the_conduction_bottom_of_the_other_spin_eV": 1.34, "hole_mass_mₑ": 2.8, "hole_masses_by_direction_mₑ": {"at 21° from the normal to the bc plane": 1.3, "at 8° from [11−1]": 5.0, "at 12° from b": 8.0}, "hole_density_of_states_mass_mₑ": 2.7, "effective_density_of_valence_states_at_300_K_per_cm3": 1.1e+20, "valence_top_at": "Γ", "distance_to_the_next_valence_band_of_its_spin_eV": 0.43, "distance_to_the_valence_top_of_the_other_spin_eV": 1.46}, "ground_state": {"method": "r²SCAN+U", "program": "dft", "energy_above_hull_meV_per_atom": 73, "magnetic_order": "ferrimagnetic"}, "notes_on_the_results": {"notes": ["The gap of these bands, 0.58 eV, is well under HSE06's, 1.73, but HSE06 can overstate the gaps of such compounds, so either may be the nearer.", "The real crystal may be a metal, without these band edges."], "on_the_method": {"known_error": "We have no test on magnets or on bands as narrow as its electrons', whose masses depend strongly on the functional and the U, and whose real carriers often hop as small polarons."}}, "run_times": {"this_property": ["r²SCAN+U single point with band energies, 5 runs (10 atoms, 392 k-points, spin-polarised): from 32 s (bands at 265 k-points) to 53 s (bands at 309 k-points) on 16 vCPUs (AMD EPYC), summing to 3.4 min.", "BoltzTraP2, band interpolation and Boltzmann transport (10 atoms, 3 bands, 794 irreducible k-points): 28 s on 4 vCPUs (AMD EPYC).", "Together these used 57 vCPU-minutes."]}}